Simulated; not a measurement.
{"subject": "Segregation of Rh to the coincidence interface of Mo(001) with TiN(001)", "series": ["Guests at the coincidence interface of Mo(001) with TiN(001), in which the guest changes", "Rh at the interfaces of Mo (bcc), in which the other material or the faces that meet changes"], "method": "Plane-wave PAW r²SCAN, at a cutoff of 510 eV, with no spin–orbit coupling, zero-point energy or entropy. The periodic cell has 146 sites and one guest for every 0.79 nm² of the interface, 8.9 Å from its images. Its size is fixed, and its second interface, whose atoms are held, is 15.0 Å away across the Mo. The learned potential PET-MAD proposed forms at the interface from 28 starts. r²SCAN relaxed 8 of those forms, mostly the likeliest to be lowest. The perfect crystal, in a cell of 128 sites, was searched likewise. The starts had the guest both on sites and in holes, and an atom that it replaces goes to the perfect crystal. The interface has more symmetry than the whole cell, so some of the forms that were relaxed may be near copies. Only the lowest of any that match is listed. A guest beside a vacancy wasn't tried, and a large one may lie lower there. Nor was it tried on the sites of the TiN or inside that, where it may lie lower. Relaxations ran to 0.015 eV/Å, looser than the program's default, on 5 k-points with a Gaussian smearing of 0.25 eV. Each energy is a single point on 33 k-points, at a smearing of 0.15 eV, with a search for lower electronic states, extrapolated to no smearing. In those the program solves a few k-points and interpolates to the rest, which isn't its default, and the search's trials take a coarser mesh. The other cells' meshes are about as dense. The other methods are such single points on r²SCAN's lowest structures, scaled to their own volume of Mo: PBEsol (480 eV, lengths × 0.9932) and RPBE (480 eV, lengths × 1.008). Neighbours are an element's atoms up to 1.25 times as far as its nearest. A segregation energy is a form's energy less that of the guest's lowest form in the perfect crystal, so a negative one means that the interface binds it. Whether the guest would dissolve or precipitate isn't tested.", "known_errors": "In our tests on 6 cases at interfaces, twice the area moved the lowest segregation energy by 0.04 eV on average (8% of the mean size, and at most 0.11 eV), and the change in the work of separation by 0.07 eV on average (8% of the mean size, and at most 0.18 eV). Harder searches on other potentials found a form over 0.05 eV lower, in the bulk or at the interface, in none of 20 random cases, and on the faces in 4 of 20. None of those tests had a compound wire or SiO2. ", "lab_check": "Too few measurements could be compared to pass or fail our segregation energies at interfaces. Against the only one, a loosely measured enthalpy at Al's interface with Al₂O₃, r²SCAN bound the guest too weakly, by 57% of the measured size.", "clean_interface": {"method": "r²SCAN", "surface_cells_of_wire_and_partner": [8, 9], "angle_between_their_shortest_lattice_vectors_deg": 45.0, "wire_strain_percent": 0, "partner_principal_strains_percent": [-0.7, -0.7], "wire_thickness_A": 15.0, "partner_thickness_A": 8.7, "wire_atoms_in_a_full_layer": 8, "wire_atoms_added_at_the_interface": 2, "wires_outer_layers": [{"atoms": 10, "spacing_from_the_partners_first_layer_A": 2.23}], "pairs_across_the_interface": {"Mo-N": {"shortest_A": 2.03, "within_2.7_A": {"pairs_per_nm2": 11.3, "mean_A": 2.19}}, "Mo-Ti": {"shortest_A": 2.56, "within_3.77_A": {"pairs_per_nm2": 46.6, "mean_A": 3.04}}}, "work_of_separation_J_m2": 2.38, "parted_face": "The faces keep the interface's own arrangement or number of atoms, so they aren't both perfect.", "work_of_adhesion_against_a_perfect_face_J_m2": 2.26, "work_of_parting_one_layer_within_the_wire_J_m2": 4.89, "found_by": "learned potentials' searches over translations and the number of the wire's atoms, with the lowest forms relaxed in r²SCAN. The orientation and termination were chosen, and the interface was kept sharp."}, "in_the_perfect_crystal": [{"form": "in place of Mo", "r²SCAN": {"site_without_the_guest": {"neighbours": "14 Mo at a mean 2.91 Å", "Voronoi_volume_A3": 15.6}, "guest_to_neighbours_A": {"Mo": [2.76, 2.76, 2.76, 2.76, 2.76, 2.76, 2.76, 2.77, 3.1, 3.1, 3.1, 3.1, 3.11, 3.11]}, "guest_Voronoi_volume_A3": 15.9, "largest_move_of_the_host_A": 0.05, "guest_Bader_charge_e": -0.96}}], "at_the_interface": [{"form": "in place of Mo, 1.8 Å from the plane", "r²SCAN": {"site_without_the_guest": {"neighbours": "1 Ti at a mean 2.56 Å, 9 Mo at a mean 2.73 Å and 4 N at a mean 3.54 Å", "Voronoi_volume_A3": 15.3}, "guest_to_neighbours_A": {"Ti": [2.4], "Mo": [2.66, 2.66, 2.66, 2.66, 2.81, 2.81, 2.81, 2.81, 2.85]}, "guest_Voronoi_volume_A3": 15.2, "largest_move_of_the_host_A": 0.06, "guest_Bader_charge_e": -1.18, "segregation_energy_eV": -2.61}}, {"form": "in place of Mo, 3.1 Å from the plane", "r²SCAN": {"site_without_the_guest": {"neighbours": "11 Mo at a mean 2.83 Å", "Voronoi_volume_A3": 15.9}, "guest_to_neighbours_A": {"Mo": [2.49, 2.62, 2.67, 2.67, 2.82, 2.85, 2.86, 2.89, 3.02]}, "guest_Voronoi_volume_A3": 16.0, "largest_move_of_the_host_A": 0.12, "guest_Bader_charge_e": -0.97, "segregation_energy_eV": -1.32}}, {"form": "in place of Mo, 0.8 Å from the plane (the tightest site)", "r²SCAN": {"site_without_the_guest": {"neighbours": "1 N at a mean 2.04 Å and 4 Mo at a mean 2.58 Å", "Voronoi_volume_A3": 15.1}, "guest_to_neighbours_A": {"N": [2.06], "Mo": [2.43, 2.61, 2.79, 2.79], "Ti": [2.82, 2.82, 2.91, 2.91]}, "guest_Voronoi_volume_A3": 15.6, "largest_move_of_the_host_A": 0.25, "guest_Bader_charge_e": -0.91, "segregation_energy_eV": -0.99}}, {"form": "in place of Mo, 1.3 Å from the plane (the roomiest site)", "r²SCAN": {"site_without_the_guest": {"neighbours": "1 N at a mean 2.35 Å, 9 Mo at a mean 3.00 Å and 4 Ti at a mean 3.19 Å", "Voronoi_volume_A3": 17.7}, "guest_to_neighbours_A": {"N": [2.14], "Mo": [2.85, 2.85, 2.86, 2.86, 3.17, 3.18, 3.18, 3.18, 3.52, 3.54, 3.54, 3.55]}, "guest_Voronoi_volume_A3": 17.5, "largest_move_of_the_host_A": 0.07, "guest_Bader_charge_e": -0.51, "segregation_energy_eV": -0.22}}], "lowest_form": {"segregation_energy_eV": {"r²SCAN": -2.61, "PBEsol": -2.39, "RPBE": -2.33}, "agreement": "The methods agree on the sign. In r²SCAN, PBEsol and RPBE the interface binds the guest. They span 0.28 eV, or 11% of the largest."}, "cohesion": {"method": "The cell is parted between its two materials by 13 Å of vacuum, with a dipole correction, and relaxed. The change in the work of separation is the guest's energy on the faces less that in its lowest form at the interface (Rice and Wang's measure), so a positive one strengthens it and a negative one embrittles it. This is ideal brittle parting, with no plasticity, and it matters only as far as the guest gathers there. r²SCAN relaxed 4 of the potential's forms on the faces. Some places that would also draw an added Mo atom out of the perfect crystal aren't counted for an added guest. The two materials stay joined at the cell's second interface.", "lab_check": "This sort missed its lab check, of the sign of a guest's effect on adhesion. With the guest in the lowest form that counted on either face, r²SCAN (in some cases r²SCAN+rVV10) had the right sign in 12 of 13 cases where it lowers a measured adhesion, and in 6 of 11 where it raises one (3 of 11 before we found values on oxides' faces unsound, and stopped counting them). With the guest kept on the wire's face those were 9 of 13 and 9 of 11. Most of the measurements are loose, and a bare face can be far more reactive than a real one.", "with_the_guest_on_the_face_of_the_wire": {"form": "in place of Mo, 1.5 Å beneath the outermost plane of the face of Mo, though open to the vacuum", "r²SCAN": {"site_without_the_guest": {"neighbours": "6 Mo at a mean 2.75 Å"}, "guest_to_neighbours_A": {"Mo": [2.6, 2.6, 2.65, 2.65, 2.91, 3.15, 3.19, 3.19, 3.2]}, "largest_move_of_the_host_A": 0.13, "guest_Bader_charge_e": -0.87, "change_in_work_function_eV": 0.07, "segregation_energy_eV": -1.59}, "change_in_work_of_separation_eV_per_guest": {"r²SCAN": 1.02, "PBEsol": 0.88, "RPBE": 0.81}, "at_this_coverage": {"r²SCAN": {"J_m2": 0.21, "percent_of_the_clean_work": 8.6}}, "agreement": "The methods agree on the sign. In r²SCAN, PBEsol and RPBE it raises the work of separation of the interface. They span 0.21 eV, or 21% of the largest."}, "with_the_guest_on_the_face_of_the_other_material": {"form": "added, 1.7 Å beyond the outermost plane of the face of TiN", "r²SCAN": {"guest_to_neighbours_A": {"N": [1.92]}, "largest_move_of_the_host_A": 0.18, "guest_Bader_charge_e": -0.44, "change_in_work_function_eV": 0.13, "segregation_energy_eV": 1.38}, "change_in_work_of_separation_eV_per_guest": {"r²SCAN": 3.99, "PBEsol": 4.09, "RPBE": 3.61}, "at_this_coverage": {"r²SCAN": {"J_m2": 0.81, "percent_of_the_clean_work": 33.8}}, "agreement": "The methods agree on the sign. In r²SCAN, PBEsol and RPBE it raises the work of this parting, which isn't the easiest. They span 0.48 eV, or 12% of the largest."}}, "structure": {"about": "The lowest form at the interface, relaxed in r²SCAN, in Å, from the guest outwards. The interface is normal to z.", "cell": [[6.301, 6.301, 0.0], [-6.301, 6.301, 0.0], [-0.391, -0.391, 23.641]], "atoms": "Rh 0.00 0.00 0.00; Ti 0.00 0.00 2.40; Mo -1.65 -1.65 -1.27; Mo 1.65 1.65 -1.28; Mo 1.65 -1.65 -1.27; Mo -1.65 1.65 -1.27; Mo 2.77 0.00 0.47; Mo 0.00 2.77 0.47; Mo 0.00 -2.77 0.47; Mo -2.78 0.00 0.47; Mo 0.00 0.00 -2.85; N -2.11 0.00 2.65; N 0.00 -2.11 2.65; N 2.11 0.00 2.66; N 0.00 2.11 2.66; Ti -2.04 -2.04 2.84; Ti 2.04 2.04 2.85; Ti -2.05 2.04 2.85; Ti 2.04 -2.04 2.85; Mo 0.00 3.10 -2.86; Mo 3.10 0.00 -2.86; Mo 0.00 -3.11 -2.86; Mo -3.11 0.00 -2.86; Mo 2.23 -4.07 0.84; Mo -2.23 4.07 0.85; Mo -4.08 -2.23 0.84; Mo -2.24 -4.08 0.84; N 0.00 0.00 4.87; Mo 1.57 1.57 -4.44; Mo 1.57 -1.58 -4.44; Mo -1.58 1.58 -4.44; Mo -1.58 -1.58 -4.45; Ti 4.25 0.00 2.81; Ti 0.00 4.25 2.81; Ti 0.00 -4.26 2.82; Ti -4.26 0.00 2.82; Mo 4.84 -1.46 -1.41; Mo 1.46 4.84 -1.41; Mo 1.46 -4.84 -1.41; Mo 4.84 1.46 -1.41; Mo 3.15 3.15 -2.86; Mo -3.15 3.15 -2.86; Ti 0.00 -2.07 4.88; Ti -2.07 0.00 4.88; Ti 2.07 0.00 4.91; Ti 0.00 2.07 4.91; N -2.10 -4.20 2.86; N -4.20 -2.10 2.86; N 2.10 -4.20 2.87; N 4.20 -2.10 2.87; N -2.10 -2.10 4.88; N 2.10 2.10 4.91; N 2.10 -2.10 4.91; N -2.10 2.10 4.91; Mo 0.00 0.00 -6.00; Mo -6.30 0.00 0.41; N 0.00 -4.19 4.92; N -4.19 0.00 4.92; N 4.19 0.00 4.93; N 0.00 4.19 4.93; Mo 4.71 -1.59 -4.46; Mo 4.71 1.58 -4.47; Mo 1.58 4.72 -4.48; Mo 1.58 -4.72 -4.48; Mo 3.14 0.00 -6.01; Mo 0.00 3.14 -6.01; Ti -2.10 -4.21 4.89; Ti -4.21 -2.10 4.89; Mo -3.15 0.00 -6.02; Mo 0.00 -3.14 -6.02; Ti -2.10 4.21 4.91; Ti 2.09 -4.21 4.91; N 0.00 -6.30 2.73; Mo 6.30 0.00 -2.96; Ti -0.01 -0.01 7.04; N 0.01 -2.10 7.02; N -2.10 0.01 7.02; N 0.00 2.10 7.02; N 2.10 0.00 7.02; Mo 3.15 3.15 -6.01; Mo 3.15 -3.15 -6.01; Ti 2.12 2.12 7.02; Ti -2.11 -2.11 7.03; Ti 2.12 -2.10 7.04; Ti -2.10 2.13 7.04; Mo 1.57 1.57 -7.61; Mo 1.57 -1.58 -7.62; Mo -1.58 1.57 -7.62; Mo -1.58 -1.58 -7.64; Ti 0.00 -6.30 4.96; Ti -0.02 -4.18 7.04; Ti -4.18 -0.02 7.04; Ti 4.20 -0.02 7.09; Ti -0.02 4.20 7.09; N 2.10 -4.20 7.03; N -2.10 -4.21 7.05; N -4.21 -2.10 7.05; N 4.20 -2.10 7.07; Mo 6.30 0.00 -6.03; Mo 4.72 -1.58 -7.57; Mo 4.72 1.58 -7.62; Mo 1.58 4.72 -7.62; Mo 1.57 -4.73 -7.63; Mo -0.01 -0.01 -9.18; N -0.02 -0.01 9.20; Ti 2.04 0.05 9.10; Ti 0.05 2.04 9.10; Ti 0.02 -2.09 9.11; Ti -2.09 0.02 9.11; N 0.00 -6.30 7.03; N -2.09 -2.09 9.00; N 2.13 2.13 9.18; Mo 3.13 0.01 -9.16; Mo 0.01 3.13 -9.16; N 2.12 -2.12 9.20; N -2.13 2.12 9.20; Mo -3.14 0.00 -9.18; Mo 0.00 -3.14 -9.18; N -0.01 -4.16 9.20; N -4.17 -0.01 9.20; Mo 3.14 -3.17 -9.17; Mo 3.15 3.16 -9.17; N 4.19 -0.03 9.31; N -0.03 4.19 9.31; Ti 2.06 -4.24 9.10; Ti 4.21 -2.09 9.20; Ti -2.09 -4.25 9.20; Ti -4.25 -2.09 9.20; Ti 0.07 -6.23 9.07; Mo 1.56 1.56 -10.79; Mo 1.55 -1.57 -10.80; Mo -1.57 1.56 -10.80; Mo -1.58 -1.58 -10.85; Mo 6.31 0.01 -9.16; Mo -0.34 -0.33 11.35; Mo 4.72 -1.58 -10.62; Mo 2.98 -0.50 11.40; Mo -0.50 2.99 11.40; Mo 4.72 1.60 -10.76; Mo 1.60 4.73 -10.77; Mo 1.57 -4.73 -10.80; Mo -0.35 -3.65 11.35; Mo -3.65 -0.35 11.35; Mo 2.65 2.65 11.34; Mo 2.92 -3.38 11.35; Mo 5.72 -0.58 11.43"}, "run_times": ["relaxations with the learned potential PET-MAD, which propose the guest's sites, 3 runs (128 to 146 atoms): 96 to 134 s each on 16 vCPUs (AMD EPYC, Intel Xeon).", "r²SCAN relaxation, 14 runs (128 to 146 atoms): 151 to 1,462 s each on 8 vCPUs (AMD EPYC, AMD EPYC 9755, Intel Xeon).", "r²SCAN single point, with a search for lower electronic states, in the DFT code, 3 runs (128 to 146 atoms): 35 to 78 s each on one H200.", "r²SCAN single point, with a search for lower electronic states, in the DFT code, 8 runs (128 to 146 atoms): 523 to 1,455 s each on 16 vCPUs (AMD EPYC, Intel Xeon, Intel Xeon 6975P-C).", "PBEsol stresses of the perfect crystal, for its lattice, in the DFT code (1 atoms): 5 s on 16 vCPUs (AMD EPYC).", "PBEsol single point, with a search for lower electronic states, in the DFT code, 3 runs (128 to 146 atoms): 269 to 504 s each on 16 vCPUs (AMD EPYC, Intel Xeon).", "RPBE stresses of the perfect crystal, for its lattice, in the DFT code (1 atoms): 4 s on 16 vCPUs (AMD EPYC).", "RPBE single point, with a search for lower electronic states, in the DFT code, 3 runs (128 to 146 atoms): 164 to 439 s each on 16 vCPUs (AMD EPYC, Intel Xeon).", "PBEsol single point, with a search for lower electronic states, in the DFT code, 4 runs (146 to 147 atoms): 28 to 51 s each on one H100.", "RPBE single point, with a search for lower electronic states, in the DFT code, 2 runs (146 atoms): 24 to 34 s each on one H200.", "r²SCAN relaxation (146 atoms): 21 s on one H200.", "r²SCAN relaxation, 5 runs (146 to 147 atoms): 381 to 1,992 s each on 16 vCPUs (AMD EPYC, Intel Xeon).", "r²SCAN single point, with a search for lower electronic states, in the DFT code, 3 runs (146 to 147 atoms): 80 to 84 s each on one H100.", "RPBE single point, with a search for lower electronic states, in the DFT code, 2 runs (146 to 147 atoms): 38 to 42 s each on one H100."]}